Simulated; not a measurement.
{"formula": "Ni6InAs", "space_group": "P4/mmm", "property": "electric field gradients and quadrupole couplings", "method": {"name": "r²SCAN", "program": "our DFT code", "known_error": "In our tests on 74 crystals, none a known magnet or with a U, 83 quadrupole couplings lay typically 10% from the measured ones, but small ones can be far off, and in four salts with nearly degenerate d orbitals Fe's Mössbauer splittings were mostly 1.6 to 3 times too large."}, "notes": ["The gradients are for atoms at rest. Vzz is the tensor's principal value of largest size. A coupling is the size of eQVzz/h, for the isotope's tabulated quadrupole moment Q (Stone, IAEA, INDC(NDS)-0833, 2021). A site's number counts its element's sites in the structure's order.", "Spin–orbit coupling is left out, which can move the gradients at and beside In. In our tests it moved some heavy elements' by next to nothing, and Bi's in Bi₂Se₃ by over half.", "The gradients are those of the magnetic state, whose order, uneven filling of the orbitals or slight distortion can give a site a gradient or an asymmetry that the structure's symmetry forbids. Where it makes a site's atoms differ, the largest is given. An NQR line leaves out the hyperfine field of that order, which would split it."], "caution": "Some of these results are doubtful; see the notes after them.", "values": {"sites": {"Ni1": {"Vzz_1e21_V_per_m2": -2.16, "asymmetry": 0.0, "isotope": "61Ni", "quadrupole_coupling_size_MHz": 8.47, "highest_NQR_line_MHz": 4.24}, "Ni2": {"Vzz_1e21_V_per_m2": -6.01, "asymmetry": 0.0, "isotope": "61Ni", "quadrupole_coupling_size_MHz": 23.5, "highest_NQR_line_MHz": 11.8}, "Ni3": {"Vzz_1e21_V_per_m2": -4.21, "asymmetry": 0.25, "isotope": "61Ni", "quadrupole_coupling_size_MHz": 16.5, "highest_NQR_line_MHz": 8.32}, "In": {"Vzz_1e21_V_per_m2": 1.61, "asymmetry": 0.0, "isotope": "115In", "quadrupole_coupling_size_MHz": 30.1, "highest_NQR_line_MHz": 5.02}, "As": {"Vzz_1e21_V_per_m2": -1.58, "asymmetry": 0.0, "Vzz_axis": "along c", "isotope": "75As", "quadrupole_coupling_size_MHz": 11.9, "highest_NQR_line_MHz": 5.95}}}, "structure": {"cell": {"a": 3.625, "c": 7.216}, "sites": [["Ni", "1a", 0, 0, 0], ["Ni", "1b", 0, 0, 0.5], ["Ni", "4i", 0, 0.5, 0.2662], ["In", "1c", 0.5, 0.5, 0], ["As", "1d", 0.5, 0.5, 0.5]], "relaxed_in": "r²SCAN", "starting_structure": "a calculated one from the Alexandria database"}, "ground_state": {"method": "r²SCAN", "program": "our DFT code", "energy_above_hull_meV_per_atom": 46, "magnetic_order": "ferromagnetic", "kind_of_order_is_decided_in_this_method": false}, "notes_on_the_results": {"notes": ["By Löwdin's projections, As's p orbital along the axis of Vzz holds 1.23 electrons, and the two across it 1.24 each on average. These counts move charge from anions to cations, so they compare only between sites with like neighbours, and to about 0.03 electron. In our tests an imbalance of under 0.2 electron followed the gradient poorly.", "The gradient at Ni1, Ni2 and Ni3 is less sure than the known error says. In our repeats of gradients over 0.3 × 10²¹ V/m² that passed our other checks, our DFT code's and VASP's sizes differed by over a quarter at 17 of 48 sites of Ni and 12 of 44 of Ir, against 4% of all others.", "At Ni1, Ni2, Ni3 and In, a coarser mesh of k-points may change the gradient by up to a quarter, or by 0.04 × 10²¹ V/m² where it is small.", "The remaining notes are on the crystal's structure and ground state.", "The magnetic order is undecided, since the lowest states are too close to rank with confidence. DFT often gives a metal weak moments that the real one lacks, so this one's may not be real."]}, "run_times": {"this_property": ["Our DFT code, r²SCAN single point with electric field gradients, 2 runs (8 atoms, spin-polarised): 62 s (1,960 k-points) and 1.9 min (4,096 k-points) on 16 vCPUs (AMD EPYC).", "Our DFT code, r²SCAN single point (8 atoms, 968 k-points, spin-polarised): 2.1 min on 4 vCPUs (AMD EPYC).", "Together these used 56 vCPU-minutes."]}}